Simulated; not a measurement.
{"formula": "Pb3BiV3O12", "space_group": "Cc", "property": "the gap and the moments in HISS, a hybrid with two range separations", "method": {"name": "a middle-range hybrid, starting from the crystal as relaxed in r²SCAN", "program": "dft", "run_in": "HISS", "in_general": "HISS has exact exchange only at middle range (Lucero et al., 2012). Spin–orbit coupling and zero-point motion are left out. Allowing for those, in our tests it usually beat HSE06 in main-group semiconductors above 1.5 eV (tetrahedral ones mostly within 0.3), copper and silver halides, and wide-gap ionic crystals, though there it stays too narrow. Narrower gaps were too wide, and transition-metal oxides' by up to 3 eV. The DFT code gives the levels and the moments, and our own scripts find the band edges among them.", "caveats": ["Spin–orbit coupling, which is left out, may narrow this gap. In our tests on 266 insulators with bismuth, pooled over methods from PBE and r²SCAN to hybrids and G₀W₀, it took 0.45 eV off the gap in the median, and up to 1.7.", "The authors of HISS fitted its three parameters partly to the band gaps of a small set of solids, and this crystal may have been among them.", "The real crystal is cubic, with Pb and Bi mixed on one site. This is an ordered model of it."]}, "notes": ["The DFT code calculated the crystal as relaxed in r²SCAN, with no atom moved, in HISS, which has exact exchange only at middle range, on PBE: at most 36%, where two electrons are 0.8 Å apart, and none where they meet or are far apart."], "structure": {"cell": {"a": 10.793, "b": 15.259, "c": 9.339, "beta": 125.29}, "sites": [["Pb", "4a", 0, -0.0011, 0], ["Pb", "4a", 0.0828, 0.4217, 0.3463], ["Pb", "4a", 0.0958, 0.2506, 0.6848], ["Bi", "4a", 0.3375, 0.1646, 0.3456], ["V", "4a", 0.2526, 0.3719, 0.0987], ["V", "4a", 0.3135, 0.0628, 0.9693], ["V", "4a", 0.4429, 0.3104, 0.7148], ["O", "4a", 0.0514, 0.1165, 0.1912], ["O", "4a", 0.068, 0.3469, 0.9228], ["O", "4a", 0.1491, 0.0799, 0.7709], ["O", "4a", 0.2529, 0.3288, 0.5703], ["O", "4a", 0.2594, 0.4041, 0.2769], ["O", "4a", 0.2826, 0.0776, 0.1304], ["O", "4a", 0.3141, 0.4564, 0.037], ["O", "4a", 0.3626, 0.2798, 0.1536], ["O", "4a", 0.3806, 0.0427, 0.4876], ["O", "4a", 0.4449, 0.1335, 0.9941], ["O", "4a", 0.4794, 0.2067, 0.6742], ["O", "4a", 0.4879, 0.3211, 0.9214]], "relaxed_in": "r²SCAN", "starting_structure": "a calculated one from the Materials Project"}, "values": {"band_gap_by_HISS_in_eV": 4.16, "excess_of_the_least_direct_gap_over_the_band_gap_by_HISS_in_eV": 0.12}, "notes_on_the_results": {"notes": ["Band gap (HISS): 4.16 eV, indirect, from the zone-boundary point k = (1, 0, −0.5) to a point near k = (0, 0.5, 0). The least direct gap is 4.27 eV, at a point near k = (0.03, 1, −0.43). Spin–orbit coupling, which is left out, may narrow this gap. In our tests on 266 insulators with bismuth, pooled over methods from PBE and r²SCAN to hybrids and G₀W₀, it took 0.45 eV off the gap in the median, and up to 1.7. r²SCAN's own gap is 2.87 eV, and its least direct gap is 2.97 eV. Here k is in the reciprocal axes of the conventional cell."]}, "run_times": {"this_calculation": ["HISS single point with band energies (38 atoms, 3×3×3 k-mesh, bands at 7 k-points): 6.7 min on 32 vCPUs (AMD EPYC)."]}}